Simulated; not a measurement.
{"formula": "AgV3O8", "space_group": "P2_1/m", "property": "surface energy and band edges", "of": {"face": "(1 0 -1)", "termination": "half a plane of Ag, with O at 0.74 Å beneath it as cut"}, "method": {"name": "r²SCAN on a slab", "program": "dft"}, "notes": ["The cut leaves half of one plane on each side, and a face that ends in a whole plane can have very different values.", "The cut breaks 13.9 Ag–O (2.34 to 2.40 Å) bonds per nm², for the two new faces together.", "The slab is bare and stoichiometric. A learned potential (PET-OMat) chose its cut and starting positions, from which r²SCAN relaxed it.", "The remaining notes are on the crystal's structure and ground state.", "r²SCAN puts Cu's and Ag's filled d levels too high, so such a compound's gap is typically 0.8 to 1.5 eV too narrow, and can close."], "caution": "Some of these results are doubtful; see the notes after them.", "structure": {"cell": {"a": 7.245, "b": 3.559, "c": 12.131, "beta": 107.24}, "sites": [["Ag", "2e", 0.1879, 0.25, 0.184], ["V", "2e", 0.6839, 0.25, 0.042], ["V", "2e", 0.7395, 0.25, 0.3078], ["V", "2e", 0.8819, 0.25, 0.5766], ["O", "2e", 0.0456, 0.25, 0.4293], ["O", "2e", 0.1772, 0.25, 0.6742], ["O", "2e", 0.3983, 0.25, 0.9592], ["O", "2e", 0.524, 0.25, 0.2218], ["O", "2e", 0.6914, 0.25, 0.4484], ["O", "2e", 0.7823, 0.25, 0.6794], ["O", "2e", 0.8024, 0.25, 0.9473], ["O", "2e", 0.855, 0.25, 0.1752]], "relaxed_in": "r²SCAN", "starting_structure": "a calculated one from the Materials Project", "slab": {"atoms": 48, "thickness_A": 13.8, "surface_cell": {"a": 3.56, "b": 12.15, "gamma": 90.0}}}, "values": {"surface_energy_J_per_m2": null, "ionisation_energy_eV": null, "electron_affinity_eV": null}, "ground_state": {"method": "r²SCAN", "program": "dft", "energy_above_hull_meV_per_atom": 0, "magnetic_order": "none"}, "notes_on_the_results": {"notes": ["More than 3.5 Å below the face, neighbouring atoms move 0.9 Å against each other as the slab relaxes, so it may no longer be a piece of this crystal. So its figures are unreliable, and none is given as a value."], "on_the_method": {"known_error": "None applies, since it gives no value."}}, "run_times": {"this_property": ["The learned potential PET-OMat, first guess at the structure, which DFT may not use (24 atoms): 10 s on 4 vCPUs (Intel Xeon).", "The learned potential PET-OMat, screening and relaxations of candidate slabs, 4 runs: from 2.0 min (at most 128 atoms, 1 face) to 12 min (at most 128 atoms, 15 faces) on 16 vCPUs, summing to 24 min.", "r²SCAN relaxation in a fixed cell, 9 runs (cell with vacuum): from 20 s (48 atoms, 14 k-points, 6 steps) to 2.1 min (48 atoms, 28 k-points, 8 steps) on 16 vCPUs, summing to 8.2 min.", "r²SCAN single point, 19 runs: from 8 s (24 atoms, 96 k-points) to 4.6 min (96 atoms, 64 k-points, cell with vacuum) on 16 vCPUs, summing to 19 min.", "r²SCAN single point, 2 runs (24 atoms, cell with vacuum): 39 s (15 k-points) and 79 s (32 k-points) on 4 vCPUs (Intel Xeon).", "r²SCAN single point with band energies, 4 runs (cell with vacuum): from 40 s (48 atoms, 32 k-points, bands at 28 k-points) to 2.5 min (72 atoms, 24 k-points, bands at 23 k-points) on 16 vCPUs, summing to 4.8 min.", "r²SCAN single point with band energies, 2 runs (24 atoms, bands at 1 k-point): 36 s (60 k-points) and 37 s (70 k-points) on 4 vCPUs (Intel Xeon).", "HSE06 single point with band energies (24 atoms, 70 k-points, bands at 6 k-points): 39 s on 16 vCPUs (AMD EPYC).", "HSE06 single point, 4 runs (cell with vacuum): from 46 s (24 atoms, 15 k-points) to 2.6 min (48 atoms, 10 k-points) on 16 vCPUs, summing to 6.9 min.", "Together these used 17 vCPU-hours.", "These runs were for 6 cuts of its faces together."]}}